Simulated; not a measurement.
{"formula": "Sc2Co2Sn2C", "space_group": "C2/m", "property": "magnetic ground state among collinear orders", "method": {"name": "r²SCAN", "program": "dft", "known_error": "On metals of V to Ni other than oxides and halides in our tests, it told rightly whether a magnet has a net moment or is an antiferromagnet in 82 of 96, made strong magnets' net moments 14% too large on average, and gave moments to 13 of 22 that have no magnetic order. Its competing phases and elements may have used any of our builds. Put on one zero, their energies agreed within 0.13 meV per atom in nine of ten, but about one magnetic run in fifty ended in another state."}, "notes": ["The moments are spins alone, and a site's is that within a sphere whose radius is about 0.4 of its atom's shortest bond.", "The values with spin–orbit coupling rest on a further run, with no atom moved and the spins started along c. All the others leave it out.", "r²SCAN puts the magnetic metals Cr, Fe and Co too low in energy beside many of their compounds, so one that has been made can seem unstable, most of all where that element is among its competing phases. r²SCAN puts grey tin, the reference for Sn, about 0.1 eV per atom too far below white tin, the metal (against the real difference in Mehl et al., arXiv:2010.07168). So a metal's formation energy can be about 0.1 eV too high for each Sn atom, as our fit to measured intermetallics also finds, with a wide scatter. That changes its energy above the hull only where elemental Sn is a competing phase.", "Plain r²SCAN's moments in the antiferromagnetic metals that we tested were about right where the measured ones are large, but 1 to 2 μB too high where those are about 2 μB or less. Plain r²SCAN also gives moments, small or large, to many metals that have no magnetic order."], "caution": "Some of these results are doubtful; see the notes after them.", "values": {"magnetic_order": "antiferromagnetic", "kind_of_order_is_decided_in_this_method": true, "net_moment_μB_per_formula_unit": 0.0, "site_moments_μB": {"Co": [0.76, -0.76]}, "with_spin_orbit": {"sizes_of_spin_moments_μB": {"Co": 0.75}}, "without_it_on_the_same_k_points": {"sizes_of_spin_moments_μB": {"Co": 0.76}}, "list_of_orders": [{"order": "the ground state's order (spins opposed in none of the Co–Co pairs at 2.70 Å, all at 3.52 Å, all at 6.02 Å and none at 6.52 Å)", "energy_meV_per_magnetic_atom": -12.4}, {"order": "spins opposed in half of the Co–Co pairs at 2.70 Å, all at 3.52 Å, half at 6.02 Å and all at 6.52 Å", "energy_meV_per_magnetic_atom": -10.5}, {"order": "spins opposed in half of the Co–Co pairs at 2.70 Å, all at 3.52 Å, half at 6.02 Å and none at 6.52 Å", "energy_meV_per_magnetic_atom": -9.6}, {"order": "spins opposed in none of the Co–Co pairs at 2.70 Å, all at 3.52 Å, none at 6.02 Å and all at 6.52 Å (0.6 μB on Co)", "energy_meV_per_magnetic_atom": -8.0}, {"order": "spins opposed in all of the Co–Co pairs at 2.70 Å, all at 3.52 Å, none at 6.02 Å and none at 6.52 Å (0.3 μB on Co)", "energy_meV_per_magnetic_atom": -0.7}, {"order": "no moments", "energy_meV_per_magnetic_atom": 0}]}, "structure": {"cell": {"a": 10.921, "b": 3.561, "c": 7.174, "beta": 123.3}, "sites": [["Sc", "4i", 0.4588, 0, 0.7553], ["Co", "4i", 0.1773, 0, 0.0448], ["Sn", "4i", 0.1609, 0, 0.6696], ["C", "2a", 0, 0, 0]], "relaxed_in": "r²SCAN", "starting_structure": "a calculated one from the Alexandria database"}, "ground_state": {"method": "r²SCAN", "program": "dft", "energy_above_hull_meV_per_atom": 105}, "notes_on_the_results": {"notes": ["By their coarse meshes of k-points, the list's energies can be several meV off.", "Spins are parallel out to 2.69 Å, and opposed in 1/3 of the Co–Co pairs at 3.56 Å and in all at 5.04 Å.", "This is the lowest state found from 15 collinear starts. The list's distances and energies, per Co, are from rougher runs with fewer k-points, on the structure relaxed from parallel spins. With the two compared states relaxed and with the full k-points, this state lies 15.9 meV per Co below the state without moments."]}}